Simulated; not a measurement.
{"formula": "Na2CoGa2O6", "space_group": "C2/m", "property": "altermagnetism and spin splitting", "method": {"name": "r²SCAN+U (U = 2.3 eV on Co)", "program": "dft", "known_error": "Its classing of a given order agreed with a second analysis for all 137 antiferromagnets in our tests, so it is as sure as the calculated order and structure."}, "notes": ["These values belong to the calculated collinear order, which may well not be the real one, and another order would have others.", "In the calculated order, spins are opposed in all of the Co–Co pairs at 5.02 Å and in none at 5.06 Å. The real crystal's pattern can be another.", "The remaining notes are on the crystal's structure and ground state.", "In our tests on oxides, the gap in r²SCAN with a U missed measured ones by 0.5 eV on average, and was about as often too wide as too narrow.", "r²SCAN+U can choose the wrong magnetic order, or give one to a crystal that really has none."], "values": {"is_altermagnet": false, "largest_spin_moment_within_a_sphere_μB": 1.07}, "structure": {"cell": {"a": 5.058, "b": 8.682, "c": 5.663, "beta": 107.09}, "sites": [["Na", "4g", 0, 0.1666, 0], ["Co", "2c", 0, 0, 0.5], ["Ga", "4h", 0, 0.3348, 0.5], ["O", "4i", 0.2555, 0, 0.3147], ["O", "8j", 0.2195, 0.1616, 0.6871]], "relaxed_in": "r²SCAN+U (U = 2.3 eV on Co)", "starting_structure": "a calculated one from the Alexandria database"}, "ground_state": {"method": "r²SCAN+U", "program": "dft", "energy_above_hull_meV_per_atom": 31, "magnetic_order": "antiferromagnetic"}, "notes_on_the_results": {"notes": ["It isn't an altermagnet, since a translation takes one spin's atoms to the other's, which makes the two spins' bands the same at every k-point. None of the orders that were searched is one."]}}